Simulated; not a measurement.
{"formula": "Sr2VO3(PO4)", "space_group": "Cm", "property": "spin–orbit splittings at the band edges", "method": {"name": "r²SCAN with spin–orbit coupling", "program": "dft", "known_error": "In our tests on 11 semiconductors with no atom heavier than tellurium, r²SCAN's split-off energies were typically 5% under the measured ones (in Carrier and Wei, arXiv:cond-mat/0403409), while its gaps are usually too narrow, and its spin splittings have had only one test against measurement (Sakano et al., arXiv:1205.3005)."}, "notes": ["The bands, and so the gap, were made self-consistent with spin–orbit coupling, with no atom moved.", "Coordinates of k are in the reciprocal axes of the conventional cell.", "The remaining notes are on the crystal's structure and ground state.", "In our tests on thirteen oxides of pentavalent V, the gap in r²SCAN was from 13% narrower than the measured one to 30% wider, and more often wider."], "values": {"r²SCAN_gap_without_the_coupling_eV": 3.69, "r²SCAN_gap_with_the_coupling_eV": 3.69, "valence_top_at": "zone-boundary point k = (0, 0, 0.5)", "conduction_bottom_at": "zone-boundary point k = (0, 1, 0.5)", "valence_spin_splitting_meV": 0, "valence_spin_splitting_coefficient_α_eV_Å": "under 0.05", "conduction_spin_splitting_meV": 0, "conduction_spin_splitting_coefficient_α_eV_Å": "under 0.05"}, "structure": {"cell": {"a": 7.415, "b": 9.676, "c": 4.862, "beta": 100.67}, "sites": [["Sr", "4b", 0, 0.1964, 0], ["V", "2a", 0.2993, 0, 0.5773], ["P", "2a", 0.7253, 0, 0.412], ["O", "2a", 0.1497, 0, 0.2742], ["O", "2a", 0.5287, 0, 0.5021], ["O", "2a", 0.8671, 0, 0.6824], ["O", "4b", 0.2346, 0.3686, 0.2395], ["O", "4b", 0.267, 0.1428, 0.7602]], "relaxed_in": "r²SCAN", "starting_structure": "a calculated one from the Open Quantum Materials Database"}, "ground_state": {"method": "r²SCAN", "program": "dft", "energy_above_hull_meV_per_atom": 37, "magnetic_order": "none"}, "notes_on_the_results": {"notes": ["Without the coupling, neither edge is a threefold level that lies clear of the other bands, so no split-off energy is given.", "Spins at the valence edge: the band's two branches lie within 1 meV of each other. Near the zone-boundary point k = (0, 0, 0.5) they have no splitting that is linear in k, or one with a coefficient under 0.05 eV Å. The fit gives about 0.009, which is too small to be resolved here.", "Spins at the conduction edge: the band's two branches lie within 1 meV of each other. Near the zone-boundary point k = (0, 1, 0.5) they have no splitting that is linear in k, or one with a coefficient under 0.05 eV Å. The fit gives about 0.010, which is too small to be resolved here."]}, "run_times": {"this_property": ["r²SCAN+SOC single point with band energies (11 atoms, 48 k-points, with a search for the band edges over many further k-points): 24 s on 16 vCPUs (AMD EPYC)."]}}